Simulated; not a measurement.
{"formula": "AcCr3(BO3)4", "space_group": "R32", "property": "band gap", "method": {"name": "HSE06, without phonons or spin–orbit coupling, but for the values that name the coupling", "program": "dft", "known_error": "In our tests on 44 magnetic insulators of 3d metals, HSE06 missed the measured gap, mostly an edge of absorption, by 0.7 eV on average, and was usually too wide."}, "notes": ["The least direct gap is taken within one spin.", "HSE06's band edges were sought on its k-mesh, at points where the ground state's bands lie at or near their edges, and where its own levels pointed to a narrower gap. So a place that symmetry doesn't fix is usually taken from those bands, and is only rough.", "Excitations within a partly filled d shell can absorb light far below this gap.", "That is with the moments along c, and is only an estimate, since a magnet's band edges may be other states in the two methods.", "Coordinates of k are in the reciprocal axes of the conventional cell.", "The remaining notes are on the crystal's structure and ground state.", "r²SCAN+U can choose the wrong magnetic order, or give one to a crystal that really has none."], "caution": "The crystal's structure or ground state is in some doubt; see the notes after the results.", "values": {"band_gap_eV": 4.88, "gap_type": "indirect", "valence_top_at": "near k = (0.02, 0.35, 0.74)", "conduction_bottom_at": "Γ", "least_direct_gap_eV": 4.94, "least_direct_gap_at": "Γ", "band_gap_with_spin_orbit_eV": 4.87, "sizes_of_the_largest_moments_within_atomic_spheres_μB": {"Cr": 2.44}}, "structure": {"cell": {"a": 9.61, "c": 7.658}, "sites": [["Cr", "9d", 0.5578, 0, 0], ["Ac", "3a", 0, 0, 0], ["B", "3b", 0, 0, 0.5], ["B", "9e", 0.4382, 0, 0.5], ["O", "9e", 0.5837, 0, 0.5], ["O", "9e", 0.8553, 0, 0.5], ["O", "18f", 0.0321, 0.223, 0.1929]], "relaxed_in": "r²SCAN+U (U = 1 eV on Cr)", "starting_structure": "a calculated one from the Alexandria database"}, "ground_state": {"method": "r²SCAN+U", "program": "dft", "energy_above_hull_meV_per_atom": 23, "band_gap_eV": 3.31, "band_gap_with_spin_orbit_eV": 3.31, "magnetic_order": "ferrimagnetic", "kind_of_order_is_decided_in_this_method": false}, "notes_on_the_results": {"notes": ["Both edges belong to the majority spin.", "The gap with spin–orbit coupling is HSE06's, less the 0.01 eV that the coupling takes from the gap in r²SCAN+U on this structure.", "The remaining notes are on the crystal's structure and ground state.", "The magnetic order is undecided, since the lowest states are too close to rank with confidence.", "The gap depends on the order: in r²SCAN+U and on the same k-points, another state, with a net moment of 9.0 μB per formula unit, has a gap that is 0.32 eV narrower."]}, "run_times": {"this_property": ["HSE06 single point with band energies (20 atoms, 3×3×3 k-mesh, bands at 6 k-points, spin-polarised): 1.8 min on 16 vCPUs (Intel Xeon)."]}}